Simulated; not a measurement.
{"property": "adsorption energy", "adsorbate": "SiH2(NMe2)2", "adsorbate_name": "bis(dimethylamino)silane", "adsorbate_formula": "C4H14N2Si", "surface": "bare cubic TaN(100), distorted", "series": ["Adsorption of the dimethylaminosilanes on bare cubic TaN(100), distorted, changing the number of amino groups", "Adsorption of the disubstituted silanes, SiH2X2, on bare cubic TaN(100), distorted, changing the group X"], "definition": "The energy of the slab with one adsorbate, less those of the relaxed clean slab and the free adsorbate, so that a negative one means binding. It has no zero-point, thermal or spin–orbit term.", "method": "Plane-wave PAW DFT, with a dipole correction and Gaussian smearing of 0.2 eV, extrapolated to none. r²SCAN+rVV10 relaxed the slabs at a cutoff of 570 eV with a Γ-centred 3×3 mesh. rev-vdW-DF2 and vdW-DF2 each relaxed the lowest structure and its references again, with no search of its own (so a looser form may be lower in it) and with the slab scaled to its own lattice, at 510 eV (570 for vdW-DF2). The free adsorbate is in a box, at Γ with 0.01 eV of smearing, relaxed from a conformer that the learned potential OrbMol chose. The DFT code's cutoffs are the middle of a smooth edge, and its single points have its search for lower electronic states. The slab's runs have no spin.", "slab": "The slab was cut from the bulk crystal, with 3 atomic layers. The lowest is held at the bulk's places. The best arrangements from annealing with the learned potential PET-MAD-S were at most 0.01 eV lower in DFT. Its cell has 48 Ta and 48 N, and one adsorbate on one side, which is 0.65 per nm².", "search": "The learned potential PET-MAD with D3 and another learned potential proposed poses from 240 starts and 48 further moves. DFT took a few steps in 10 trials, and went on to relax 4. The search was for the whole molecule, and didn't look for its reactions, whose products may lie much lower. Starts were put in contact, so a barrier may lie between the gas and a structure here.", "known_errors": "Against 5 measured energies of small molecules on RuO₂, IrO₂ and TiN, r²SCAN+rVV10 failed our check. It missed them by 0.47 eV on average (41% of their mean), mostly binding too strongly. The other methods' errors in the energies were 31% in rev-vdW-DF2, 17% in vdW-DF2 and 36% in RPBE. None of those adsorbates had Si. Against the RPA on its own structures, on Cu, Ru, Mo and TiN, r²SCAN+rVV10 bound molecules more strongly by 0.42 eV on average (44%, in 38 cases), and atoms and radicals by 0.45 eV (12%, in 17). rev-vdW-DF2 did so by 21% and 13%. In 70 random cases, two searches that were at least as thorough as this one differed by over 0.05 eV in five (by up to 1.2 eV, or about 50%), and in a sixth only one of them found a minimum with the molecule whole. So a lower structure is missed in a few per cent or more. In 25 cases, 1.3 to 2 times the area moved the energy by 0.02 eV on average (1%), and 0.19 at most. On ten metallic faces two more held layers moved CO's and O's energies by 0.06 eV on average (2%), and by 0.13 at most. ", "notes": ["Real cubic TaN has vacancies. This perfect, thin slab distorts, which lifts one top N in four and lowers the energy by about 0.17 eV for each top Ta. That pattern is this cell's, not a measured one, and an adsorbate can change it.", "The energies here count from a higher, metastable form."], "adsorption_energy_eV": {"r²SCAN+rVV10": -3.1, "rev-vdW-DF2": -2.66, "vdW-DF2": -1.67}, "agreement": "The 3 functionals agree on the sign. They span 1.43 eV, or 46% of r²SCAN+rVV10's value.", "log10_of_the_desorption_rate_per_s": {"about": "Only an estimate, which takes the binding energy for the barrier. Its prefactor of 1e16 per second is assumed, and could be off by two or three powers of ten. Each 0.1 eV of error in the energy is about another, and r²SCAN+rVV10 mostly binds too strongly, so the true rate is probably higher, and may lie outside the range. A reaction may come first.", "150 °C": {"r²SCAN+rVV10": -21, "range_over_the_functionals": [-21, -4]}, "300 °C": {"r²SCAN+rVV10": -11, "range_over_the_functionals": [-11, 1]}}, "in_r²SCAN+rVV10": {"geometry": {"about": "A bond here is a distance within 0.4 Å of the sum of two covalent radii, or 0.3 Å with H.", "binding": "Its Si is bonded to 1 N of the surface; 2 of its H are each bonded to 1 Ta of the surface; 2 of its N are each bonded to 1 Ta of the surface.", "bonds_to_the_surface": {"adsorbate Si (which had bonds to 2 H and 2 N) to surface N (which had bonds to 5 Ta)": {"ang": [1.74], "bond_index_ICOBI": [0.76]}, "adsorbate H (which had bonds to 1 Si) to surface Ta (which had 5 N among its neighbours)": {"ang": [2.04, 2.07], "bond_index_ICOBI": [0.23, 0.2]}, "adsorbate N (which had bonds to 2 C and 1 Si) to surface Ta (which had 5 N among its neighbours)": {"ang": [2.46, 2.47], "bond_index_ICOBI": [0.31, 0.29]}}, "height_of_its_lowest_Si_over_the_outermost_N_ang": 1.31, "its_most_changed_bonds_free_and_adsorbed_ang": {"Si–H": [[1.492, 1.623], [1.492, 1.615]], "Si–N": [[1.712, 1.821], [1.712, 1.82]], "C–N": [[1.446, 1.478], [1.446, 1.478], [1.448, 1.479], [1.448, 1.478]]}, "largest_move_in_the_slab_but_for_H_ang": {"N": 0.46}, "shortest_distance_to_its_periodic_images_ang": 6.54}, "parts_of_the_energy_eV": {"straining_the_slab": 0.51, "straining_the_adsorbate": 2.25, "joining_the_two_in_those_shapes": -5.86}, "rVV10's_term_within_the_whole_eV": -0.85, "bader_charges_e": {"net_on_the_adsorbate's_atoms": 0.19, "at_its_closest_bonds_before_and_after": {"adsorbate Si (which had bonds to 2 H and 2 N)": [3.02, 3.03], "surface N (which had bonds to 5 Ta)": [-1.77, -2.07], "adsorbate H (which had bonds to 1 Si)": [-0.72, -0.68], "adsorbate N (which had bonds to 2 C and 1 Si)": [-1.54, -1.47]}}, "dipole_of_the_free_adsorbate_debye": 0.91, "work_function_clean_and_covered_eV": [3.35, 2.75], "d_band_centre_of_the_clean_site_from_the_fermi_level_eV": {"Ta": 0.54}, "other_relaxed_structures": [{"binding": "Its Si is bonded to 1 N of the surface; 2 of its H are each bonded to 1 Ta of the surface; 2 of its N are each bonded to 1 Ta of the surface.", "closest_bonds": ["adsorbate Si (which had bonds to 2 H and 2 N) to surface N (which had bonds to 5 Ta), 1.74 Å", "adsorbate H (which had bonds to 1 Si) to surface Ta (which had 5 N among its neighbours), 1.99 Å"], "energy_from_the_same_zero_eV": -3.02}, {"binding": "2 of its N are each bonded to 1 Ta of the surface; its Si is bonded to 1 N and 1 Ta of the surface; 1 of its H is bonded to 1 Ta of the surface.", "closest_bonds": ["adsorbate N (which had bonds to 2 C and 1 Si) to surface Ta (which had 5 N among its neighbours), 2.24 Å", "adsorbate N (which had bonds to 2 C and 1 Si) to surface Ta (which had 5 N among its neighbours), 2.24 Å"], "energy_from_the_same_zero_eV": -2.57}], "structure": {"about": "In Å, from the slab's nearest atom, with z along the outward normal.", "cell_ang": [[12.409, 0.0, 0.0], [0.0, 12.409, 0.0], [0.0, 0.0, 26.0]], "adsorbate": ["Si -0.01 0.00 1.74", "H -1.16 1.14 1.82", "H 1.13 -1.14 1.84", "C -0.73 -2.42 3.04", "N -1.23 -1.22 2.34", "C -2.41 -0.74 3.07", "H 0.15 -2.82 2.56", "H -0.50 -2.18 4.09", "H -1.52 -3.18 3.03", "H -2.16 -0.55 4.12", "H -2.81 0.17 2.63", "H -3.19 -1.51 3.04", "C 0.69 2.42 3.05", "N 1.19 1.23 2.34", "C 2.38 0.75 3.07", "H 1.47 3.19 3.02", "H -0.20 2.82 2.57", "H 0.47 2.19 4.09", "H 2.79 -0.14 2.61", "H 2.12 0.53 4.12", "H 3.14 1.53 3.06"], "nearest_atoms_of_the_slab": ["N 0.00 0.00 0.00", "Ta -1.71 1.67 -0.07", "Ta 1.70 -1.70 -0.07", "Ta -1.74 -1.71 -0.02", "Ta 1.72 1.71 -0.02", "N -3.17 -0.01 0.16", "N 3.11 0.00 0.13", "N 0.01 -3.13 0.07", "N 0.02 3.13 0.06", "N -3.17 -3.16 0.68", "N 3.16 3.16 0.67", "N -3.14 3.13 0.64", "N 3.14 -3.14 0.65", "Ta 1.69 4.56 -0.08", "Ta -4.55 -1.68 -0.09", "Ta -1.70 -4.57 -0.10", "Ta 4.54 1.68 -0.10", "Ta 1.69 -4.56 -0.08", "Ta -1.69 4.56 -0.11", "Ta -4.54 1.67 -0.09", "Ta 4.53 -1.67 -0.11"]}}, "as_the_other_functionals_relaxed_it": {"rev-vdW-DF2": {"lattice_longer_by_percent": 0.4, "bond_from_its_Si_to_N_ang": 1.75}, "vdW-DF2": {"lattice_longer_by_percent": 2.9, "bond_from_its_Si_to_N_ang": 1.76}}, "orbital_levels_from_the_vacuum_eV": {"about": "An empty level within 1.2 eV of the vacuum is left out.", "r²SCAN+rVV10": {"free_adsorbate": {"highest_filled": -5.19}}}, "runs_below": "They are those on the slab with its adsorbate, and any that ran out of memory. The references' had like inputs, and are left out with their warnings. The first steps were stopped after six on purpose, which the DFT code can call a failure.", "run_times": ["run in the DFT code that needed more memory, 15 runs: 126 to 553 s each on 8 vCPUs (AMD EPYC, Intel Xeon).", "relaxations with a learned potential, and not DFT (117 atoms): 45 s on one shared H100.", "search for poses with the learned potential PET-MAD-S 1.6.0 and D3 (117 atoms): 1,171 s on 16 vCPUs (AMD EPYC).", "r²SCAN+rVV10 first steps from several poses in the DFT code, 3 runs (117 atoms): 1,241 to 2,147 s each on 16 vCPUs (AMD EPYC, Intel Xeon).", "r²SCAN+rVV10 relaxation, 4 runs (117 atoms): 496 to 782 s each on 16 vCPUs (AMD EPYC).", "r²SCAN+rVV10 single point, 3 runs (117 atoms): 450 to 2,826 s each on 16 vCPUs (AMD EPYC, Intel Xeon).", "rev-vdW-DF2 relaxation (117 atoms): 871 s on 16 vCPUs (Intel Xeon).", "rev-vdW-DF2 single point (117 atoms): 148 s on 16 vCPUs (AMD EPYC).", "vdW-DF2 relaxation (117 atoms): 532 s on 16 vCPUs (AMD EPYC).", "vdW-DF2 single point (117 atoms): 172 s on 16 vCPUs (AMD EPYC)."]}